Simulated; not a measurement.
{"formula": "C17H13NOS2", "space_group": "P-1", "property": "effective masses", "method": {"name": "r²SCAN+rVV10 without spin–orbit coupling or phonons, as the bare bands' conductivity masses, averaged over each edge's carriers at 300 K", "program": "The DFT code and BoltzTraP2 26.3.1"}, "notes": ["A carrier's mass is the harmonic mean over directions.", "The distance to the next band is the least at one k-point, among the states within 0.1 eV of the edge.", "Coordinates of k are in the reciprocal axes of the conventional cell."], "caution": "The crystal's structure or ground state is in some doubt; see the notes after the results.", "values": {"electron_mass_mₑ": 3.4, "electron_masses_by_direction_mₑ": {"at 5° from [1−10]": 1.2, "at 25° from a": 17, "at 10° from the normal to the ab plane": 36}, "electron_density_of_states_mass_mₑ": 5.2, "effective_density_of_conduction_states_at_300_K_per_cm3": 3e+20, "conduction_bottom_at": "Γ", "distance_to_the_next_conduction_band_eV": 0.19, "hole_mass_mₑ": 3.6, "hole_masses_by_direction_mₑ": {"at 20° from the normal to the ac plane": 1.7, "at 8° from c": 4.8, "at 27° from a": 19}, "hole_density_of_states_mass_mₑ": 4.5, "effective_density_of_valence_states_at_300_K_per_cm3": 2.4e+20, "valence_top_at": "zone-boundary point k = (0, 0.5, 0.5)", "distance_to_the_next_valence_band_eV": 0.12}, "structure": {"cell": {"a": 6.054, "b": 10.504, "c": 11.524, "alpha": 83.89, "beta": 77.44, "gamma": 74.29}, "sites": [["C", "2i", -0.0061, 0.3665, 0.1467], ["C", "2i", 0.0664, 0.7426, 0.0137], ["C", "2i", 0.0698, 0.2447, 0.4107], ["C", "2i", 0.0952, 0.5792, 0.7315], ["C", "2i", 0.1411, 0.696, 0.8995], ["C", "2i", 0.1451, 0.2725, 0.9177], ["C", "2i", 0.2049, 0.3826, 0.0772], ["C", "2i", 0.2091, 0.4366, 0.3766], ["C", "2i", 0.2348, 0.217, 0.4927], ["C", "2i", 0.2589, 0.1075, 0.567], ["C", "2i", 0.2802, 0.3355, 0.9633], ["C", "2i", 0.2895, 0.913, 0.2478], ["C", "2i", 0.3449, 0.0068, 0.1596], ["C", "2i", 0.3524, 0.971, 0.7439], ["C", "2i", 0.4023, 0.0688, 0.6562], ["C", "2i", 0.4136, 0.8755, 0.3391], ["C", "2i", 0.4763, 0.9352, 0.8353], ["H", "2i", 0.123, 0.4718, 0.7364], ["H", "2i", 0.1728, 0.7907, 0.0495], ["H", "2i", 0.1496, 0.0426, 0.5602], ["H", "2i", 0.1469, 0.8694, 0.2464], ["H", "2i", 0.2037, 0.2363, 0.8288], ["H", "2i", 0.2593, 0.6039, 0.6904], ["H", "2i", 0.2149, 0.9247, 0.739], ["H", "2i", 0.306, 0.7071, 0.8452], ["H", "2i", 0.2478, 0.0369, 0.0882], ["H", "2i", 0.308, 0.4342, 0.1116], ["H", "2i", 0.3601, 0.8059, 0.4086], ["H", "2i", 0.4431, 0.3498, 0.9089], ["H", "2i", 0.4358, 0.8613, 0.9036], ["O", "2i", 0.0522, 0.8246, 0.6042], ["N", "2i", 0.0662, 0.3683, 0.3501], ["S", "2i", 0.242, 0.5829, 0.3205], ["S", "2i", 0.3661, 0.3477, 0.482]], "relaxed_in": "r²SCAN+rVV10", "starting_structure": "a measured one from the Crystallography Open Database"}, "ground_state": {"method": "r²SCAN+rVV10", "program": "dft", "energy_above_hull_meV_per_atom": 191, "magnetic_order": "none"}, "notes_on_the_results": {"notes": ["The remaining notes are on the crystal's structure and ground state.", "Its volume ends 7% smaller than in the measured structure from which it began. The calculation leaves out thermal and zero-point expansion.", "In our tests on crystals of molecules, so narrow a gap in r²SCAN+rVV10 was typically 25 to 40% narrower than HSE06's, which may itself be too narrow."], "on_the_method": {"known_error": "We have no test on crystals of molecules or on bands as narrow as its electrons' and holes', whose masses depend strongly on the functional, and whose real carriers often hop as small polarons."}}, "run_times": {"this_property": ["r²SCAN+rVV10 single point with band energies, 5 runs (68 atoms, 16 k-points): from 32 s (bands at 43 k-points) to 92 s (bands at 320 k-points) on 16 vCPUs, summing to 5.7 min.", "BoltzTraP2, band interpolation and Boltzmann transport (68 atoms, 6 bands, 559 irreducible k-points): 4 s on 4 vCPUs (AMD EPYC).", "Together these used 91 vCPU-minutes."]}}